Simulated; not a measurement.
{"formula": "ZrCu4Zn5", "space_group": "P4/mmm", "property": "Bader charges", "method": {"name": "r²SCAN, with Bader's analysis of the density", "program": "our DFT code", "known_error": "In our tests on over 100 crystals, our DFT code's and VASP's mean charges of an element differed by 0.01 e in the median, and by about 0.3 e at most, in perchlorates, where our DFT code's match a calculation with all the electrons."}, "notes": ["Sites are numbered by element in the order of the structure's list, and are given only where an element's atoms differ by 0.05 e or more.", "A Bader charge is not an oxidation state: in a salt it's usually smaller, and in an alloy it also counts how the atoms share the space.", "Our own script averages the atoms' charges, and gives any maximum of the density on a bond between two like atoms of a non-metal or metalloid to those atoms.", "Electrons between the atoms, as in an electride, count as an atom's unless the density has a maximum there."], "structure": {"cell": {"a": 2.987, "c": 15.239}, "sites": [["Zr", "1a", 0, 0, 0], ["Cu", "2g", 0, 0, 0.2231], ["Cu", "2g", 0, 0, 0.4079], ["Zn", "1d", 0.5, 0.5, 0.5], ["Zn", "2h", 0.5, 0.5, 0.1313], ["Zn", "2h", 0.5, 0.5, 0.3155]], "relaxed_in": "r²SCAN", "starting_structure": "a calculated one from the Alexandria database"}, "values": {"mean_charges_e": {"Zr": 1.01, "Cu": -0.19, "Zn": -0.05}, "charges_of_unlike_sites_e": {"Zn1": 0.17, "Zn2": -0.39, "Zn3": 0.17}, "mean_basin_volumes_Å3": {"Zr": 16.2, "Cu": 12.9, "Zn": 13.6}}, "ground_state": {"method": "r²SCAN", "program": "our DFT code", "energy_above_hull_meV_per_atom": 50, "magnetic_order": "none"}, "run_times": {"this_property": ["Our DFT code, r²SCAN single point with Bader charges (10 atoms, 676 k-points): 46 s on 4 vCPUs (Intel Xeon)."]}}